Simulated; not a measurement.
{"formula": "ReB4", "space_group": "P6_3/mmc", "property": "relaxed structure and ground state", "method": {"name": "B3LYP", "program": "dft", "in_general": "The crystal is relaxed with density functional theory in a plane-wave PAW code, using B3LYP, a hybrid functional that was fitted to molecules, with a fifth of exact exchange, with spin. DFT starts from a learned potential's guess (PET-MAD or PET-OMat) where that lies near the starting structure, and from the starting structure too where the guess goes far. A few collinear magnetic orders are tried wherever a moment survives, and the relaxation keeps the starting symmetry unless such an order lowers it. All this is at 0 K, for perfectly ordered crystals, without zero-point energy, spin–orbit coupling, a Hubbard U or long-range dispersion forces. Here r²SCAN relaxes each crystal first and searches its magnetic orders. B3LYP then relaxes it again on a coarser k-mesh, and its energy is corrected to the usual mesh by the change that r²SCAN shows between the two. In HSE06, where we tested it, that leaves an error of about 2 meV per atom in an insulator, and up to 20 in a metal. Where both functionals give a crystal no moments and a gap of over 0.15 eV, and r²SCAN shows that the coarser mesh displaces its structure, that is corrected in the same way."}, "notes": ["B3LYP began from r²SCAN's result, and ran on a coarser k-mesh. Its energy is corrected to the usual mesh by the change that r²SCAN shows between the two, which in a metal leaves it uncertain by 5 to 20 meV per atom."], "structure": {"cell": {"a": 2.944, "c": 10.802}, "sites": [["Re", "2c", "1/3", "2/3", 0.25], ["B", "4f", "1/3", "2/3", 0.0416], ["B", "4f", "1/3", "2/3", 0.6148]], "relaxed_in": "B3LYP", "starting_structure": "a guess, made by putting its elements into the structure of WB4 from the Open Quantum Materials Database", "before_relaxation": {"space_group": "P6_3/mmc", "cell": {"a": 2.951, "c": 10.999}, "sites": [["Re", "2c", "1/3", "2/3", 0.25], ["B", "4f", "1/3", "2/3", 0.0454], ["B", "4f", "1/3", "2/3", 0.6109]]}}, "values": {"volume_Å3_per_atom": 8.11, "density_g_per_cm3": 9.4, "formation_energy_eV_per_atom": -0.136, "band_gap_eV": 0.0, "magnetic_order": "none"}, "notes_on_the_results": {"notes": ["Relaxed ReB₄: space group P6_3/mmc, 10 atoms in the primitive cell, 8.11 Å³ per atom, 9.40 g/cm³", "Neighbours: Re has 8 B (6 at 2.24 and 2 at 2.25 Å) and 6 Re at 2.94 Å. B1 has 7 B (1 at 1.69, 3 at 1.88 and 3 at 1.92 Å) and 1 Re at 2.25 Å. B2 has 4 B (1 at 1.69 and 3 at 1.88 Å) and 3 Re at 2.24 Å.", "Formation energy: −0.136 eV per atom, from hcp Re (space group P6_3/mmc) and α-rhombohedral B (space group R-3m).", "Magnetism: no moments. No lower state with moments came from a search in r²SCAN, or from a start with high spins in B3LYP.", "r²SCAN had relaxed the crystal to 8.01 Å³ per atom.", "Band gap (B3LYP): none, so it is a metal."]}, "run_times": {"this_calculation": ["The learned potential PET-MAD, first guess at the structure, which DFT may not use (10 atoms): 10 s on 4 vCPUs (AMD EPYC).", "r²SCAN single point, 6 runs (10 atoms): from 3 s (243 k-points) to 10 s (576 k-points, spin-polarised, light settings) on 4 vCPUs (AMD EPYC), summing to 40 s.", "r²SCAN relaxation (10 atoms, 676 k-points, 6 steps): 6 s on 4 vCPUs (AMD EPYC).", "r²SCAN relaxation (10 atoms, 1,445 k-points, 5 steps): 6 s on 16 vCPUs (AMD EPYC).", "B3LYP single point, 3 runs (10 atoms, 243 k-points): from 16 s to 28 s (spin-polarised) on 16 vCPUs (AMD EPYC), summing to 69 s.", "B3LYP relaxation (10 atoms, 243 k-points, 4 steps): 39 s on 16 vCPUs (AMD EPYC).", "Together these used 34 vCPU-minutes."]}}